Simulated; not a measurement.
{"formula": "HgIn2Te4", "space_group": "I-4", "property": "effective masses", "method": {"name": "r²SCAN+rVV10 without spin–orbit coupling or phonons, as the bare bands' conductivity masses, averaged over each edge's carriers at 300 K", "program": "The DFT code and BoltzTraP2 26.3.1", "known_error": "In our tests against HSE06 with spin–orbit coupling, r²SCAN's mean masses were 8% off for the electrons of 12 semiconductors and 13% off for the holes of nine, which were mostly too light."}, "notes": ["A carrier's mass is the harmonic mean over directions.", "The distance to the next band is the least at one k-point, among the states within 0.1 eV of the edge.", "Spin–orbit coupling on its heavy atoms can change the masses markedly.", "Spin–orbit coupling splits a degenerate valence top, and can make the holes' density-of-states mass lighter.", "The remaining notes are on the crystal's structure and ground state.", "Without spin–orbit coupling, a narrow gap in r²SCAN+rVV10 of a compound of Sb, Te, Hg or Tl can be too wide as well as too narrow.", "With spin–orbit coupling a gap in r²SCAN+rVV10 is usually too narrow, so it needn't be nearer the real one than the gap without."], "values": {"electron_mass_mₑ": 0.11, "electron_masses_by_direction_mₑ": {"in the ab plane": 0.099, "along c": 0.16}, "electron_density_of_states_mass_mₑ": 0.11, "effective_density_of_conduction_states_at_300_K_per_cm3": 8.9e+17, "conduction_bottom_at": "Γ", "distance_to_the_next_conduction_band_eV": 0.69, "hole_mass_mₑ": 0.46, "hole_masses_by_direction_mₑ": {"in the ab plane": 0.43, "along c": 0.54}, "hole_density_of_states_mass_mₑ": 1.0, "effective_density_of_valence_states_at_300_K_per_cm3": 2.6e+19, "valence_top_at": "Γ", "distance_to_the_next_valence_band_eV": 0.0}, "structure": {"cell": {"a": 6.284, "c": 12.457}, "sites": [["Hg", "2a", 0, 0, 0], ["In", "2b", 0, 0, 0.5], ["In", "2c", 0, 0.5, 0.25], ["Te", "8g", 0.2221, 0.2732, 0.6383]], "relaxed_in": "r²SCAN+rVV10", "starting_structure": "a measured one from the Crystallography Open Database"}, "ground_state": {"method": "r²SCAN+rVV10", "program": "dft", "energy_above_hull_meV_per_atom": 0, "magnetic_order": "none"}, "notes_on_the_results": {"notes": ["Two bands meet at the valence top."]}, "run_times": {"this_property": ["r²SCAN+rVV10 single point with band energies (7 atoms, 5×5×5 k-mesh, bands at 34 k-points): 26 s on 4 vCPUs (AMD EPYC).", "r²SCAN+rVV10 single point with band energies, 5 runs (7 atoms, 5×5×5 k-mesh): from 16 s (bands at 176 k-points) to 20 s (bands at 262 k-points) on 16 vCPUs (AMD EPYC), summing to 89 s.", "BoltzTraP2, band interpolation and Boltzmann transport (7 atoms, 4 bands, 701 irreducible k-points): 16 s on 4 vCPUs (AMD EPYC).", "Together these used 27 vCPU-minutes."]}}